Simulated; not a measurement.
{"formula": "Zr4IrCu", "space_group": "I422", "property": "relaxed structure and formation energy", "method": {"name": "r²SCAN", "program": "dft", "known_error": "On alloys and other crystals with few anions or none in our tests, it missed measured formation enthalpies by 0.05 eV per atom and volumes by 1.5% on average. Its competing phases and elements may have used any of our builds. Put on one zero, their energies agreed within 0.13 meV per atom in nine of ten, but about one magnetic run in fifty ended in another state."}, "notes": ["A learned potential took the relaxation's first steps, and DFT finished it. No distortion of lower symmetry was looked for, except any that an order of spins or orbitals brings, so the crystal may be unstable against one.", "The values with spin–orbit coupling rest on a further run, with no atom moved. All the others leave it out.", "The hull is built from a list of measured and predicted phases of these elements, in the same method. Most of those were relaxed by a learned potential and then loosely by DFT, which in a few left the potential's cell as it was.", "In our tests the cohesive energies of 22 transition metals missed by 0.4 eV per atom on average, and a compound carries its elements' errors in proportion.", "The states at the Fermi level are averaged over about 0.1 eV.", "The formation energy is relative to ω-Zr (lower in r²SCAN than its usual form), fcc Ir and fcc Cu.", "Our list of phases has no other structure of this formula, so none was compared."], "values": {"formation_energy_eV_per_atom": -0.427, "energy_above_hull_meV_per_atom": 20, "cohesive_energy_eV_per_atom": 6.06, "band_gap_eV": 0.0, "states_at_fermi_level_per_eV_per_atom": 1.04, "unenhanced_sommerfeld_coefficient_mJ_per_K2_per_mol_of_atoms": 2.46, "density_g_per_cm3": 8.82, "volume_Å3_per_atom": 19.46, "magnetic_order": "none", "formation_energy_with_spin_orbit_eV_per_atom": -0.427, "band_gap_with_spin_orbit_eV": 0.0, "states_at_fermi_level_with_spin_orbit_per_eV_per_atom": 1.04, "dimensions_of_bonding": 3, "is_polar": false, "nearest_neighbours_Å": {"Ir–Cu": 2.67, "Zr–Cu": 2.81}, "neighbours": {"Zr": "2 Cu at 2.81 Å, 2 Ir at 2.81 Å and 11 Zr at 3.05 to 3.50 Å", "Ir": "2 Cu at 2.67 Å and 8 Zr at 2.81 Å", "Cu": "2 Ir at 2.67 Å and 8 Zr at 2.81 Å"}, "lowest_mixture_of_other_formulas": [{"formula": "Zr2Cu", "space_group": "I4/mmm", "share_of_atoms": 0.5, "formation_energy_eV_per_atom": -0.128, "structure_is_from": "the Materials Project"}, {"formula": "Zr2Ir", "space_group": "Pnma", "share_of_atoms": 0.5, "formation_energy_eV_per_atom": -0.765, "structure_is_from": "Alexandria"}], "energy_above_that_mixture_meV_per_atom": 20}, "structure": {"cell": {"a": 6.612, "c": 5.344}, "sites": [["Zr", "8j", 0.1629, 0.6629, 0.25], ["Ir", "2a", 0, 0, 0], ["Cu", "2b", 0, 0, 0.5]], "relaxed_in": "r²SCAN", "before_relaxation": {"source": "a calculated one, made by putting other elements into a structure from the Materials Project or the Crystallography Open Database and relaxing it with the learned potential PET-OMat", "space_group": "I422", "cell": {"a": 6.64, "c": 5.341}, "sites": [["Zr", "8j", 0.1619, 0.6619, 0.25], ["Ir", "2a", 0, 0, 0], ["Cu", "2b", 0, 0, 0.5]]}}, "notes_on_the_results": {"notes": ["The relaxed crystal is itself among the listed phases, one from Alexandria.", "No lower state came from starting with parallel or opposed spins."]}, "run_times": {"relaxation_and_ground_state": ["The learned potential PET-MAD, first guess at the structure, which DFT may not use (6 atoms): 10 s on 4 vCPUs (Intel Xeon).", "r²SCAN single point, 16 runs: from 9 s (6 atoms, 5×5×5 k-mesh, spin-polarised) to 37 s (6 atoms, 256 k-points, spin-polarised, light settings) on 4 vCPUs, summing to 5.7 min.", "r²SCAN relaxation (6 atoms, 7×7×7 k-mesh, 4 steps): 13 s on 4 vCPUs (Intel Xeon 6975P-C).", "r²SCAN single point with band energies (6 atoms, 360 k-points, bands at 163 k-points): 57 s on 4 vCPUs (AMD EPYC 7R43).", "r²SCAN single point with density of states (6 atoms, 6×6×6 k-mesh, 12×12×12 k-mesh for the density of states): 16 s on 4 vCPUs (Intel Xeon 6975P-C).", "r²SCAN+SOC single point with density of states (6 atoms, 6×6×6 k-mesh, 12×12×12 k-mesh for the density of states): 58 s on 4 vCPUs (Intel Xeon Platinum 8488C).", "Together these used 33 vCPU-minutes."]}}